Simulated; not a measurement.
{"formula": "FeNi8Ge2", "space_group": "Immm", "property": "magnetocrystalline anisotropy and orbital moments", "method": {"name": "r²SCAN with spin–orbit coupling, in the projected form, by second variation, summed by tetrahedra", "program": "dft", "known_error": "On 20 ferromagnetic metals in our tests, given their measured structures and orders, it had the measured easy direction for 16 and the anisotropy constant within a factor of two for 10, but another order can reverse its sign. r²SCAN has no unique form for spins that can tilt. On 60 random magnets with small cells, in the DFT code but with smearing, older PAW data and coarser k-meshes, the spin–orbit part in its multicollinear form, which we trust less, differed from the projected form's by a median of 21%, and had the other sign for 6. In the projected form, second variation came within 10% of self-consistent runs for 56 of the 58 of those that had both."}, "notes": ["The anisotropy is for 0 K, and includes the dipolar energy. We haven't tested the orbital moments against measurements.", "The remaining notes are on the crystal's structure and ground state.", "r²SCAN puts the magnetic metals Cr, Fe and Co too low in energy beside many of their compounds, so one that has been made can seem unstable, most of all where that element is among its competing phases.", "r²SCAN can give a metal moments that are too large, or that the real one lacks, and can choose the wrong order."], "structure": {"cell": {"a": 3.655, "b": 6.457, "c": 10.72}, "sites": [["Fe", "2a", 0, 0, 0], ["Ni", "4h", 0, 0.214, 0.5], ["Ni", "4j", 0.5, 0, 0.1503], ["Ni", "8l", 0, 0.2692, 0.161], ["Ge", "4i", 0, 0, 0.3172]], "relaxed_in": "r²SCAN", "starting_structure": "a calculated one from the Alexandria database"}, "values": {"anisotropy_constant_MJ_per_m3": 0.26, "anisotropy_energy_meV_per_magnetic_atom": 0.069, "easy_axis": "a", "hard_axis": "c", "direction_is_clear_of_the_k_point_error": true, "orbital_moments_μB": {"spins along a": {"Fe": 0.052, "Ni1": 0.022, "Ni2": 0.039, "Ni3": 0.009}, "spins along b": {"Fe": 0.051, "Ni1": 0.029, "Ni2": 0.034, "Ni3": 0.011}}}, "ground_state": {"method": "r²SCAN", "program": "dft", "energy_above_hull_meV_per_atom": 72, "magnetic_order": "antiferromagnetic"}, "notes_on_the_results": {"notes": ["In the calculated order, spins are parallel out to 3.65 Å, and opposed in all of the Ni2–Ni2 pairs at 4.28 Å and in none at 4.87 Å. That leaves out the Ni atoms with smaller moments. An element's sites are numbered as they come in the structure. The real crystal's pattern can be another.", "Spin–orbit coupling is added to the collinear state by second variation. In r²SCAN the spin moments within atomic spheres are Fe ±3.19, Ni1 ±0.43, Ni2 ±0.55, Ni3 ±0.19 μB. The magnetic atoms are taken to be those of Fe and Ni2.", "The easiest direction is a. Spins along b cost 0.069 meV per magnetic atom more, and along c, the hardest, 0.136. The barrier between the first two is K = 0.264 MJ/m³, to within about 0.066 from the k-points and how they are summed.", "In meV per magnetic atom, the energy along b less that along a is made of +0.0148 from spin–orbit coupling in second variation with smearing, +0.0347 from removing the smearing and +0.0199 from the dipolar fields between the atoms (without a sample's shape). Half the change in each element's spin–orbit energy is Fe +0.0153, Ni +0.0045, Ge −0.0044. That splits what two elements cause together equally between them, and would add up to the first part if second order were exact. The shares leave out what removing the smearing adds, so they are at best a rough guide to which element causes the anisotropy.", "Orbital moments are means over a site's atoms, projected on orthogonalised (Löwdin) atomic orbitals, in second variation, and positive where parallel to the atom's spin.", "The dipolar part is summed over the spin density of the run without spin–orbit coupling. It leaves out each atom's field on itself, taking an atom to be all the points that lie nearest to it.", "In its projected form, r²SCAN sees the spin density only along the direction that is being tested, so a tilt of the spins away from that direction has no exchange field.", "The finest k-mesh has 4,374 points. The directions' energies are summed on it by tetrahedra, which have no smearing but converge more slowly with the k-mesh. The density, the spin and orbital moments and the elements' shares have a Gaussian smearing of 0.1 eV. The PAW data and the cutoff, of 561 eV, are the defaults of the DFT code."]}, "run_times": {"this_property": ["r²SCAN single point (22 atoms, 162 k-points, spin-polarised): 62 s on 8 vCPUs (Intel Xeon).", "NumPy and SciPy, dipolar sum over the spin density: 10 s on 8 vCPUs (Intel Xeon).", "r²SCAN single point with force-theorem magnetic anisotropy, continued from the converged state, 2 runs (22 atoms, 162 k-points, spin-polarised): 12 min (1,296-point k-mesh for the non-self-consistent bands) and 30 min (4,374-point k-mesh for the non-self-consistent bands) on 8 vCPUs (Intel Xeon).", "Together these used 5.9 vCPU-hours."]}}